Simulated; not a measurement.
{"formula": "CsAg2CrCl8", "space_group": "P-1", "property": "effective masses", "method": {"name": "r²SCAN+U+rVV10 without spin–orbit coupling or phonons, as the bare bands' conductivity masses, averaged over each edge's carriers at 300 K", "program": "The DFT code and BoltzTraP2 26.3.1"}, "notes": ["A carrier's mass is the harmonic mean over directions.", "The distance to the next band is the least at one k-point, among the states within 0.1 eV of the edge.", "The moments are held in their order, which a real crystal may have lost at 300 K. Another order, even of nearly the same energy, can halve or double a heavy mass.", "Values are capped at 50 mₑ. A heavier mass is only rough, and the interpolation's noise can make it far too light.", "These masses can depend strongly on the U, and with the same U two codes differed by a quarter in one of our tests. Real carriers in such a crystal may hop as small polarons, which are left out.", "The remaining notes are on the crystal's structure and ground state.", "r²SCAN+U+rVV10 can choose the wrong magnetic order, or give one to a crystal that really has none."], "caution": "Some of these results are doubtful; see the notes after them.", "values": {"electron_mass_mₑ": 15, "electron_masses_by_direction_mₑ": {"at 11° from [1−1−1]": 7.7, "at 19° from the normal to the ac plane": 16, "at 19° from [101]": "over 50"}, "electron_density_of_states_mass_mₑ": 12, "effective_density_of_conduction_states_at_300_K_per_cm3": 1.1e+21, "distance_to_the_next_conduction_band_of_its_spin_eV": 0.11, "hole_mass_mₑ": 4.9, "hole_masses_by_direction_mₑ": {"at 6° from [10−1]": 1.9, "at 7° from the normal to the ac plane": 12, "at 17° from [101]": "over 50"}, "hole_density_of_states_mass_mₑ": 7.9, "effective_density_of_valence_states_at_300_K_per_cm3": 5.6e+20, "distance_to_the_next_valence_band_of_its_spin_eV": 0.14}, "structure": {"cell": {"a": 6.281, "b": 6.529, "c": 8.117, "alpha": 75.84, "beta": 83.5, "gamma": 90.8}, "sites": [["Cs", "1a", 0, 0, 0], ["Ag", "2i", 0.4203, 0.496, 0.2179], ["Cr", "1g", 0, 0.5, 0.5], ["Cl", "2i", 0.1111, 0.5207, 0.7632], ["Cl", "2i", 0.25, 0.2386, 0.4766], ["Cl", "2i", 0.2678, 0.7612, 0.3583], ["Cl", "2i", 0.4912, 0.2297, 0.0541]], "relaxed_in": "r²SCAN+U+rVV10 (U = 1 eV on Cr)", "starting_structure": "a calculated one from the Alexandria database"}, "ground_state": {"method": "r²SCAN+U+rVV10", "program": "dft", "energy_above_hull_meV_per_atom": 58, "magnetic_order": "antiferromagnetic"}, "notes_on_the_results": {"notes": ["Electrons: 7.70 mₑ at 11° from [1−1−1], 16.5 at 19° from the normal to the ac plane and 160 at 19° from [101], with a harmonic mean of 15.2. Their density-of-states mass, with all bands and valleys, is 12.4 mₑ. At the edge's own wavevector, the next band of its spin lies 0.29 eV higher. Among the states within 0.1 eV of the edge, that vertical distance falls to about 0.11 eV.", "Holes: 1.91 mₑ at 6° from [10−1], 11.7 at 7° from the normal to the ac plane and 110 at 17° from [101], with a harmonic mean of 4.86. Their density-of-states mass, with all bands and valleys, is 7.94 mₑ. At the edge's own wavevector, the next band of its spin lies 0.30 eV lower. Among the states within 0.1 eV of the edge, that vertical distance falls to about 0.14 eV.", "The gap of these bands, 0.46 eV, is well under HSE06's, 1.43, but HSE06 can overstate the gaps of such compounds, so either may be the nearer.", "The real crystal may be a metal, without these band edges.", "The magnetic cell is twice as large as the crystal's primitive cell. That folds the bands, so the next band can be the same one, brought from another wavevector.", "The remaining notes are on the crystal's structure and ground state.", "The crystal has moments on Ag, which has no U, and in our tests on such compounds the gap in r²SCAN+U+rVV10 was typically a third of HSE06's."], "on_the_method": {"known_error": "We have no test on magnets or on bands as narrow as its electrons' and holes', whose masses depend strongly on the functional and the U, and whose real carriers often hop as small polarons."}}, "run_times": {"this_property": ["r²SCAN+U+rVV10 single point with band energies, 5 runs (24 atoms, 64 k-points, spin-polarised): from 52 s (bands at 53 k-points) to 3.3 min (bands at 305 k-points) on 16 vCPUs (Intel Xeon), summing to 12 min.", "BoltzTraP2, band interpolation and Boltzmann transport (24 atoms, 14 bands, 369 irreducible k-points): 5 s on 4 vCPUs (AMD EPYC).", "Together these used 3.1 vCPU-hours."]}}